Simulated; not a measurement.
{"formula": "AgPd(IO3)3", "space_group": "P-1", "property": "the gap in a hybrid made for molecules, with unscreened exchange at long range", "method": {"name": "a long-range corrected hybrid, starting from the crystal as relaxed in r²SCAN", "program": "dft", "settings": {"hybrid": "LC-wPBE"}, "run_in": "LC-ωPBE", "as_run": ["The DFT code calculated the crystal as relaxed in r²SCAN, with no atom moved, in LC-ωPBE, which has no exact exchange at short range and 100% at long range, on PBE."], "in_general": "CAM-B3LYP (Yanai et al., 2004) and LC-ωPBE (Vydrov and Scuseria, 2006) lack a crystal's screening. Spin–orbit coupling and zero-point motion are left out. Allowing for those, in our tests CAM-B3LYP's gaps were 1 to 3 eV too wide in semiconductors and main-group oxides, and LC-ωPBE's 4 to 5, reaching 5 and 7 with partly filled d shells. CAM-B3LYP was within about 1 eV in alkali halides and alkaline-earth fluorides. The DFT code gives the levels and the moments. Our own scripts find the band edges, taking levels between the k-mesh's points from a like hybrid of shorter range."}, "notes": ["The DFT code calculated the crystal as relaxed in r²SCAN, with no atom moved, in LC-ωPBE, which has no exact exchange at short range and 100% at long range, on PBE."], "values": {"band_gap_by_LC-ωPBE_in_eV": 8.89}, "structure": {"cell": {"a": 7.385, "b": 8.078, "c": 8.519, "alpha": 63.18, "beta": 76.7, "gamma": 82.74}, "sites": [["Ag", "2i", 0.3085, 0.164, 0.1635], ["Pd", "1a", 0, 0, 0], ["Pd", "1b", 0, 0, 0.5], ["I", "2i", 0.2588, 0.6448, 0.7632], ["I", "2i", 0.2815, 0.2054, 0.5992], ["I", "2i", 0.3045, 0.7114, 0.2145], ["O", "2i", 0.0817, 0.2222, 0.7703], ["O", "2i", 0.107, 0.861, 0.7236], ["O", "2i", 0.137, 0.2272, 0.438], ["O", "2i", 0.2198, 0.56, 0.0018], ["O", "2i", 0.2724, 0.9329, 0.014], ["O", "2i", 0.3253, 0.4466, 0.5065], ["O", "2i", 0.3319, 0.828, 0.3469], ["O", "2i", 0.4512, 0.3282, 0.8649], ["O", "2i", 0.4781, 0.764, 0.6874]], "relaxed_in": "r²SCAN", "starting_structure": "a measured one from the Crystallography Open Database"}, "notes_on_the_results": {"notes": ["Band gap (LC-ωPBE): 8.89 eV, indirect, from the zone-boundary point k = (0, 0.5, 0) to the zone-boundary point k = (0.5, 0, 0). The least direct gap is 8.95 eV, at the zone-boundary point k = (0.5, 0, 0). r²SCAN's own gap is 1.87 eV, from the zone-boundary point k = (0, 0.5, 0) to the zone-boundary point k = (0.5, 0, 0.5), and its least direct gap is 1.93 eV. Here k is in the reciprocal axes of the conventional cell."]}, "run_times": {"this_calculation": ["LC-ωPBE single point (28 atoms, 3×3×3 k-mesh): 3.1 min on 32 vCPUs (Intel Xeon).", "The DFT code, double-range-separated hybrid single point with band energies (28 atoms, 3×3×3 k-mesh, bands at 8 k-points): 11 min on 32 vCPUs (Intel Xeon).", "Together these used 7.8 vCPU-hours."]}}